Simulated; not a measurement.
{"step": "WO2Cl2* → WOCl2* + O*", "face": "W(110)", "about": "Part of a network of reactions for the thermal atomic layer deposition of W on itself. The slab was cut from the crystal at rev-vdW-DF2's lattice (a = 3.172 Å), and is 6.7 Å thick, with its lowest 50% of atoms held. In rev-vdW-DF2's tests of this slab with Cl, CO and an adatom, a finer k-mesh than the energies' moved an energy of adsorption by up to 0.04 eV (2.1%), a wider cell (where the site was the same) by 0.010 eV (0.5%), and more held layers by 0.02 eV (0.8%), where the percentages are of those energies' mean size.", "method": "Plane-wave PAW DFT in our DFT code. rev-vdW-DF2 made the structures and vibrations, from starts that learned potentials proposed, and r²SCAN+rVV10, optB88-vdW and RPBE are single points on those structures. optB88-vdW is close kin to rev-vdW-DF2, so their agreement shows little, and RPBE has no dispersion, so it binds large fragments too weakly. A star marks what is adsorbed. Each fragment is alone in its cell on a clean face, where a film that grows is crowded and rough. Energies are electronic, with no zero-point energy unless they say so. The slab is W64, with its lowest 32 atoms held, in a cell of 1.14 nm² by 22.5 Å, with a dipole correction. Its k-mesh is 3×3 for structures and 3×3 for energies, which are extrapolated from a Gaussian smearing of 0.2 eV. Each energy had a search for lower electronic states. rev-vdW-DF2's also tested for a magnet, and the other methods have spin only where it found one. Wavenumbers are with the slab held still, so by the reduced mass the stretch of a bond to one of its atoms is too low, by up to about half where that atom is much the lighter. Reactants and products are each at their lowest found, and apart, from runs that aren't among those timed here. For a metal complex that any cycle doses, a whole silane, H2, O2, O3 and N2O, that is only among the forms in which it lands from the gas. Free molecules and solids were relaxed in rev-vdW-DF2 too, in cells and meshes of their own, and each method has one cutoff for them and the slab. Atoms count as bonded within 1.22 times the sum of their covalent radii plus 0.1 Å, and hollows of different stacking aren't told apart.", "search": "The learned potential PET-MAD began 18 scans and 40 guesses with the bonds half made, and refined the lowest, which it also tried at 24 other places. Another learned potential climbed from 32 copies of the lowest tops. DFT tried 4 of the lowest paths, and a lower one may exist. Moves between sites and conformers are taken to be faster than the step. One calculator jumped between all these structures, which is the likely cause of any warning on its trajectory's energy.", "known_errors": ["Against 15 barriers of small molecules on Ru, Rh, Ir and NiAl, derived from measurements (three are those of functionals that match molecular beams, one of them RPBE), the mean absolute error was 0.41 eV (46% of the mean size) in rev-vdW-DF2, 0.50 (55%) in r²SCAN+rVV10, 0.35 (39%) in optB88-vdW and 0.16 (18%) in RPBE. On average rev-vdW-DF2 put the 7 from the gas 0.56 eV (77%) too low, the 5 splittings on the surface 0.29 eV (31%) too low and the 3 recombinations 0.28 eV (22%) too high. In rev-vdW-DF2, 29 differences between them of over 0.2 eV (0.87 on average) were 58% off, and 86% had the right sign. So rev-vdW-DF2 missed our pass mark (0.2 eV and 25%, with differences under 50% off and 85% right in sign). RPBE met it. Trends between faces are barely tested. No measured case had a halogen, a precursor or a large ligand, or was on Mo or a silicide.", "In all 26 whole reactions that were checked against tabulated enthalpies (of metal halides, carbonyls and RuO₄), all four methods put the way from the gaseous precursor to the film too far uphill, by a mean 1.6 to 1.9 eV a molecule (47% to 57% of the mean size). Their spread doesn't show this error, and how it's shared among the steps is unknown.", "A random 162 steps were searched again on PET-MAD alone, about three times as hard and from another seed. In rev-vdW-DF2 its top was over 0.1 eV lower (about 14% of a typical barrier) in 24, and that much higher in 11. Only 10 of the lower ones were converged saddles that lead to the products, and those were at most 0.5 eV lower.", "As a test of the program alone, VASP made r²SCAN+rVV10 single points on the same structures for 1099 steps of smaller fragments without spin. Its barriers differed from our DFT code's by a mean 0.004 eV (0.6% of their mean size), and by at most 0.03."], "outcome": "The top is a saddle that was converged on DFT's forces, with a negative curvature along its mode. DFT relaxations from its two sides gave the structures before and after it. Those could stop at 0.05 eV/Å, so either may be a shelf and no true minimum.", "top_above_the_reactants_eV": {"rev-vdW-DF2": 0.28, "r²SCAN+rVV10": 0.24, "optB88-vdW": 0.29, "RPBE": 0.14, "range": "0.15 eV, 63% of their mean size (0.05 eV without RPBE)"}, "top_above_the_free_molecule_eV": {"rev-vdW-DF2": -3.81, "r²SCAN+rVV10": -4.38, "optB88-vdW": -3.78, "RPBE": -2.17, "range": "2.21 eV, 63% of their mean size (0.60 eV without RPBE)", "signs": "agree"}, "reaction_energy_eV": {"rev-vdW-DF2": -0.67, "r²SCAN+rVV10": -0.8, "optB88-vdW": -0.61, "RPBE": -0.83, "range": "0.22 eV, 30% of their mean size (0.19 eV without RPBE)", "signs": "agree"}, "rates": {"about": "By transition-state theory, at kT/h over the highest in free energy of the top and the two sides, with no tunnelling, diffusion or count of equivalent paths. Where two fragments meet, a constant is per site, and is to be multiplied by both coverages. The adsorbate's atoms vibrate harmonically on a rigid slab, with imaginary modes and those under 50 cm⁻¹ raised to that, which understates the entropy of what is loosely bound.", "°C": [200, 300, 400], "forward": {"rev-vdW-DF2_zero_point_change_to_the_top_eV": -0.02, "rev-vdW-DF2_prefactor_over_the_top_at_300_°C_per_s": "7.9e+12", "log10_rate_constant_per_s": {"rev-vdW-DF2": [10.1, 10.6, 11.0], "r²SCAN+rVV10": [10.5, 11.0, 11.3], "optB88-vdW": [10.0, 10.5, 10.9], "RPBE": [11.7, 11.9, 12.1], "range": [1.7, 1.4, 1.2], "range_without_RPBE": [0.5, 0.5, 0.4]}}, "backward": {"rev-vdW-DF2_zero_point_change_to_the_top_eV": -0.01, "rev-vdW-DF2_prefactor_over_the_top_at_300_°C_per_s": "6.1e+12", "log10_rate_constant_per_s": {"rev-vdW-DF2": [2.8, 4.6, 5.8], "r²SCAN+rVV10": [1.9, 3.8, 5.1], "optB88-vdW": [3.3, 5.0, 6.1], "RPBE": [2.6, 4.4, 5.7], "range": [1.4, 1.2, 1.0], "range_without_RPBE": [1.4, 1.2, 1.0]}}, "from_the_gas": {"about": "Of an ideal gas that is trapped at every collision, and then either leaves or takes this step, on 15 sites a nm².", "collisions_per_site_and_s_at_10_Pa": [4800.0, 4300.0, 4000.0], "log10_chance_per_collision": {"rev-vdW-DF2": [0.0, 0.0, 0.0], "r²SCAN+rVV10": [0.0, 0.0, 0.0], "optB88-vdW": [0.0, 0.0, 0.0], "RPBE": [0.0, 0.0, 0.0], "range": [0.0, 0.0, 0.0], "range_without_RPBE": [0.0, 0.0, 0.0]}}}, "in_rev-vdW-DF2": {"apart": {"WO2Cl2*": "W to 3 W; Cl to 1 W; Cl to 2 W; O to 1 W (×2)", "WOCl2*": "W to 4 W; Cl to 1 W; O to 2 W", "O*": "O to 3 W"}, "along_the_path": {"before": {"eV_against_the_top_on_the_structures_mesh": -0.14, "parting_W1–O4_Å": 2.24, "bonded": "W to 4 W; Cl to 1 W; O to 3 W; O to 1 W"}, "top": {"eV_against_the_top_on_the_structures_mesh": 0.0, "parting_W1–O4_Å": 3.09, "bonded": "W to 3 W; Cl to 2 W; O to 3 W; O to 1 W"}, "after": {"eV_against_the_top_on_the_structures_mesh": -0.79, "parting_W1–O4_Å": 3.23, "bonded": "W to 3 W; Cl to 3 W; O to 3 W; O to 1 W"}}, "at_the_top": {"bonds_to_the_slab_Å": {"W1–W(s)": [2.59, 2.67, 2.95], "Cl2–W(s)": [2.67, 2.86], "O4–W(s)": [2.06, 2.07, 2.1], "O5–W(s)": [2.06]}, "own_bonds_Å": {"W1–Cl2": 2.43, "W1–Cl3": 2.29, "W1–O5": 1.82}, "bader_charge_e": -1.9, "bader_charges_e": {"W1": 1.29, "Cl2": -0.54, "Cl3": -0.53, "O4": -1.12, "O5": -1.0}, "work_function_eV": {"clean": 5.02, "with_it": 5.02}, "d_band_centre_of_the_bonded_atoms_when_clean_eV": 0.0, "largest_move_of_a_slab_atom_Å": 0.17, "wavenumbers_cm-1": "17 53 60 81 86 120 165 168 243 310 349 364 393 480 703", "structure_Å": "W1 0.00 0.00 2.21; Cl2 -1.14 2.13 2.41; Cl3 -1.09 -1.32 3.72; O4 1.40 -2.58 1.25; O5 1.72 0.61 2.18; W(s) -0.93 0.99 0.01; W(s) -0.01 -1.59 0.06; W(s) 1.90 0.94 0.16; W(s) -1.82 3.58 0.03; W(s) 0.97 -4.22 0.07; W(s) 2.83 -1.70 0.04"}}, "notes": ["Past the top further bonds part, to give WOCl* + Cl* + O*, so the path doesn't end at the equation's products, and any backward rate follows only from detailed balance."], "doubts": ["Some of these results are doubtful; see the notes after them."], "notes_on_the_results": {"doubts": ["WO2Cl2* has a pose 0.30 eV lower in rev-vdW-DF2 that counts as broken, though its W–Cl distance is only 3.27 Å, so its energy depends on where a bond is taken to end.", "On a rigid slab the saddle has no imaginary mode, so its lowest one is left out of the rates.", "On PET-MAD the molecule broke as it landed in 41 of 112 tries, so it probably also has a faster way to split than this one."]}, "run_times": ["a search for a fragment's poses with the learned potential PET-MAD (69 atoms): 701 s on 16 vCPUs (Intel Xeon).", "a search for a step's saddles with the learned potential PET-MAD (69 atoms): 488 s on 16 vCPUs (Intel Xeon).", "rev-vdW-DF2 search for a saddle and its ends in our DFT code, with the learned potential PET-MAD choosing the steps, 2 runs (69 atoms): 1,855 to 6,528 s each on 16 vCPUs (Intel Xeon).", "rev-vdW-DF2 relaxation of a slab in our DFT code (64 atoms): 78 s on 16 vCPUs (Intel Xeon).", "rev-vdW-DF2 single point on a slab in our DFT code, with a search for lower electronic states, 3 runs (64 to 69 atoms): 35 to 337 s each on 16 vCPUs (AMD EPYC).", "r²SCAN+rVV10 single point on a slab in our DFT code, with a search for lower electronic states, 2 runs (64 to 69 atoms): 182 to 196 s each on 16 vCPUs (AMD EPYC, Intel Xeon).", "optB88-vdW single point on a slab in our DFT code, with a search for lower electronic states, 2 runs (64 to 69 atoms): 75 to 148 s each on 16 vCPUs (AMD EPYC, Intel Xeon).", "RPBE single point on a slab in our DFT code, with a search for lower electronic states, 2 runs (64 to 69 atoms): 36 to 44 s each on 16 vCPUs (AMD EPYC).", "searches for saddles and their ends with a learned potential, and not DFT (69 atoms): 15 s on one shared H100.", "rev-vdW-DF2 force constants of an adsorbate by finite differences in our DFT code (69 atoms): 1,439 s on 16 vCPUs (Intel Xeon)."]}